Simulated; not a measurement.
{"formula": "AgInSnBr6", "space_group": "P4_2nm", "property": "Mössbauer parameters", "of": {"nucleus": "119Sn"}, "method": {"name": "r²SCAN+rVV10", "program": "dft", "known_error": "In our tests its isomer shifts missed 27 measured ones by 0.12 mm/s on average, and its splittings were typically a quarter off, and too large for tin(II)."}, "notes": ["The parameters are for atoms at rest. Velocities are for the γ ray of 23.87 keV. The splitting has the sign of eQVzz, for the excited level's tabulated quadrupole moment Q of −132 mb (Stone, IAEA, INDC(NDS)-0833, 2021).", "The isomer shift is against CaSnO₃ or SnO₂, from the density at the nucleus by a straight line that is fitted to the measured shifts of 27 sites. How well it ranks similar crystals hasn't been tested.", "Spin–orbit coupling is left out, which can move the gradients at and beside In and Sn. In our tests it moved some heavy elements' by next to nothing, and Bi's in Bi₂Se₃ by over half.", "The remaining notes are on the crystal's structure and ground state.", "r²SCAN+rVV10 puts Cu's and Ag's filled d levels too high, so such a compound's gap is typically 1 to 2 eV too narrow, and can close."], "structure": {"cell": {"a": 6.709, "c": 12.457}, "sites": [["Ag", "2a", 0, 0, 0], ["In", "2a", 0, 0, 0.3355], ["Sn", "2a", 0, 0, 0.6698], ["Br", "4c", 0.1895, 0.1895, 0.1736], ["Br", "4c", 0.1997, 0.1997, 0.4903], ["Br", "4c", 0.2158, 0.2158, 0.8418]], "relaxed_in": "r²SCAN+rVV10", "starting_structure": "a calculated one from the Alexandria database"}, "values": {"sites": {"Sn": {"isomer_shift_mm_per_s": 4.17, "quadrupole_splitting_mm_per_s": 0.16, "Vzz_1e21_V_per_m2": -1.9, "asymmetry": 0.21, "Vzz_axis": "along c"}}}, "ground_state": {"method": "r²SCAN+rVV10", "program": "dft", "energy_above_hull_meV_per_atom": 50, "magnetic_order": "none"}, "notes_on_the_results": {"notes": ["By Löwdin's projections, Sn's valence shell holds 1.94 s and 1.44 p electrons, of which the p orbital along the axis of Vzz holds 0.49 electrons, and the two across it 0.48 each on average. These counts move charge from anions to cations, so they compare only between sites with like neighbours, and to about 0.03 electron. In our tests an imbalance of under 0.2 electron followed the gradient poorly. In a few test crystals an s electron was worth about +3.6 mm/s of shift, and a p electron −0.4."]}, "run_times": {"this_property": ["r²SCAN+rVV10 single point with electric field gradients (18 atoms, 64 k-points): 49 s on 4 vCPUs (Intel Xeon).", "r²SCAN+rVV10 single point (18 atoms, 64 k-points): 70 s on 4 vCPUs (Intel Xeon).", "Together these used 7.9 vCPU-minutes."]}}